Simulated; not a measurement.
{"title": "Electromigration barriers: the Si vacancy on OsSi(111)", "crystal": {"formula": "OsSi", "structure": "CsCl type", "space group": "Pm-3m (221)", "r²SCAN conventional cell's edges in Å, and its angles": [2.936, 2.936, 2.936, 90.0, 90.0, 90.0]}, "face": "An ideal cut, bare and relaxed, with no search for a reconstruction or segregation. It has Si outermost. Of this plane's 2 ideal cuts it's the lowest in r²SCAN, at the exact composition. Those cuts are all between whole layers. A face with only part of its top layer wasn't among them, and can be lower.", "method": "Plane-wave PAW DFT, in a periodic slab of 99 atoms, 8.4 Å thick, with its lowest layers held, about 15 Å of vacuum and a dipole correction, at the perfect crystal's lattice at 0 K, with no spin–orbit coupling or zero-point energy. The learned potential PET-MAD proposed the starting structures, and gives none of the values. Structures and vibrations are r²SCAN's, without spin, with 0.25 eV of Gaussian smearing and k-points about 0.25 Å⁻¹ apart. Energies are single points on an interpolated mesh that is twice as fine, extrapolated from 0.15 eV of smearing to none, each with a search for lower electronic and magnetic states at 0.29 Å⁻¹. PBEsol and RPBE take those structures, scaled to their own volumes of the crystal. The smooth cutoff's middle is 540 eV in r²SCAN and 360 eV in the others. The vibrations of form 2 were run separately, in 3 minutes on an H100, and aren't among its listed runs.", "lab_check": "This method missed its lab check. The main method differed from 11 measured barriers of a metal's own adatom, on faces of Al, Cu, Ir, Rh and W, by 22% on average (9 too high), and gave no value for 1 more. Our limit for passing is 20%. Vacancies, formation energies and compounds' faces are unchecked.", "our_tests": "In r²SCAN, on pure metals, larger slabs moved 47 defects' easiest barriers on average by 5% of their mean size (0.29 eV at most, and 8 by over 10%), their formation energies by 10% (0.22 eV, and 22), and 39 activation energies by 4% (0.28 eV, and 7). Denser k-points moved barriers and activation energies by under 1% on average, and δD's prefactor by up to twofold. Compounds' faces weren't tested so. A search can miss a lower form or route. ", "about": "As this defect travels it carries 1 Si atom the other way. A migration barrier is the highest saddle of the lowest route found on which the defect advances without end, over the lowest form that has the same atoms, which needn't lie on that route. How much it carries depends on its number too, so the activation energy adds its formation energy, with atoms taken from or given to the bulk. That is an effective energy at 300 °C, with the chemical potentials that the bulk's single defects set at the exact composition. δD is its number per area in equilibrium, with its vibrations' entropy, times its diffusion coefficient and an atom's volume, on a terrace with no steps or thermal expansion. Neither δD nor the activation energy is given where it forms for under 0.15 eV in this slab, since a face with so cheap a defect wouldn't stay as it was cut. Rates are from classical harmonic transition-state theory, with the forms in equilibrium with each other, and are poor for barriers under about 0.15 eV. All methods use r²SCAN's vibrations of all the free atoms, in which any mode under 0.9 THz counts as that, but for a saddle's unstable one. Diffusion is that of a walk on the listed hops. A hop with no prefactor of its own takes that of r²SCAN's limiting one, and a form with no vibrations of its own takes the entropy of r²SCAN's lowest. The walk's count of parallel paths can be threefold off. The temperatures stand for a working chip, an accelerated test and the hottest step in making its wiring, at zero pressure. The current's force isn't calculated here. Lengths are in Å, volumes in Å³, charges in e and moments in μB. Bader charges are rough, and are left out where the program found their basins unstable.", "search": {"about": "The potential tried hops of near atoms of either element into an empty site, and of two in a chain where one alone fell back. The defect had to stay within about 5 Å across, with at most three further misplaced atoms or empty sites, and no deeper than 1.6 Å. That width left out its displaced neighbours. A second search, from another seed, went on from the first. It sought no saddle over 7 eV. r²SCAN screened the likely hops by single points, and refined the lowest routes by climbing-image elastic bands.", "on the potential": {"forms": 9, "elastic bands": 14}, "in r²SCAN": {"single points": 5, "relaxations": 3, "elastic bands": 3}}, "effective formation energy of its lowest form, eV": {"r²SCAN": 2.0}, "supercell": [[12.4559, 0.0, 0.0], [6.228, 10.7871, 0.0], [0.0, 0.0, 23.0]], "top layers of the clean face, in r²SCAN": {"Si": {"mean Bader charge": 0.77}, "Os": {"mean Bader charge": -1.3}}, "forms, with energies over each method's lowest": [{"form": 1, "energy, eV": {"r²SCAN": 0.0, "PBEsol": 0.0, "RPBE": 0.0}, "in r²SCAN": {"parts": [{"part": "Si vacancy", "site's depth under the top": 0.0, "neighbours": {"Os": "1 at 2.44, 3 at 2.62", "Si": "3 at 2.80"}, "neighbours in the perfect cell": {"Os": "1 at 2.51, 3 at 2.54", "Si": "3 at 2.81"}, "neighbours' mean Bader charges": {"Os": -1.18, "Si": 0.85}}], "structure": {"elements, in order": "Si27Os18Si26Os27", "positions": [[0.0, 0.0, 6.5], [4.152, 2.3971, 8.195], [2.076, 1.1986, 9.8901], [2.076, 3.5957, 6.5], [6.228, 5.9929, 8.195], [4.152, 4.7943, 9.8901], [4.152, 7.1914, 6.5], [8.3039, 9.5886, 8.195], [6.228, 8.39, 9.8901], [4.152, 0.0, 6.5], [8.304, 2.3971, 8.195], [6.228, 1.1986, 9.8901], [6.228, 3.5957, 6.5], [10.3799, 5.9929, 8.195], [8.304, 4.7943, 9.8901], [8.3039, 7.1914, 6.5], [12.4559, 9.5886, 8.195], [10.3799, 8.39, 9.8901], [8.304, 0.0, 6.5], [12.4559, 2.3971, 8.195], [10.3799, 1.1986, 9.8901], [10.3799, 3.5957, 6.5], [14.5319, 5.9929, 8.195], [12.4559, 4.7943, 9.8901], [12.4559, 7.1914, 6.5], [16.6079, 9.5886, 8.195], [14.5319, 8.39, 9.8901], [2.076, 1.1986, 7.3475], [0.0, 0.0, 9.0426], [4.152, 4.7943, 7.3475], [2.076, 3.5957, 9.0426], [6.228, 8.39, 7.3475], [4.152, 7.1914, 9.0426], [6.228, 1.1986, 7.3475], [4.152, 0.0, 9.0426], [8.304, 4.7943, 7.3475], [6.228, 3.5957, 9.0426], [10.3799, 8.39, 7.3475], [8.3039, 7.1914, 9.0426], [10.3799, 1.1986, 7.3475], [8.304, 0.0, 9.0426], [12.4559, 4.7943, 7.3475], [10.3799, 3.5957, 9.0426], [14.5319, 8.39, 7.3475], [12.4559, 7.1914, 9.0426], [-0.0101, -0.0058, 11.6086], [4.1208, 2.379, 13.3991], [2.0759, 3.6071, 11.6085], [6.2315, 5.9904, 13.4347], [4.1556, 4.8492, 14.8956], [4.1533, 7.1905, 11.6108], [8.3036, 9.624, 13.4], [6.1824, 8.3591, 14.8954], [4.1618, -0.0059, 11.6085], [8.3037, 2.4014, 13.4346], [6.2771, 1.174, 14.8956], [6.2303, 3.5971, 11.6311], [10.3761, 5.9905, 13.4342], [8.3036, 4.794, 14.9322], [8.3038, 7.1883, 11.631], [12.4393, 9.5979, 13.4116], [10.4253, 8.359, 14.8956], [8.3038, 0.0016, 11.6108], [12.4865, 2.3793, 13.3996], [10.3304, 1.1744, 14.8955], [10.3772, 3.5971, 11.6309], [14.5318, 5.9739, 13.4116], [12.4517, 4.8489, 14.8955], [12.4545, 7.1906, 11.6109], [16.6241, 9.5979, 13.4112], [14.5318, 8.3899, 14.9031], [4.1454, 2.3934, 10.7428], [2.0756, 1.1983, 12.4758], [-0.0586, -0.0337, 14.0314], [6.2407, 5.9854, 10.7279], [4.1794, 4.7966, 12.3958], [2.0757, 3.6627, 14.0313], [8.3039, 9.5959, 10.7427], [6.2396, 8.3649, 12.3956], [4.1432, 7.1965, 14.0521], [8.3038, 2.4118, 10.7278], [6.2436, 1.2211, 12.3957], [4.2097, -0.0337, 14.0313], [10.367, 5.9854, 10.728], [8.3035, 4.7939, 12.4248], [6.2223, 3.5923, 14.0941], [12.4457, 9.5944, 10.7461], [10.3681, 8.3649, 12.3957], [8.3039, 7.197, 14.0937], [12.4622, 2.3934, 10.7427], [10.3639, 1.2213, 12.3956], [8.3039, -0.01, 14.0521], [14.5318, 5.9811, 10.7461], [12.4283, 4.7965, 12.3957], [10.3848, 3.5927, 14.0937], [16.618, 9.5944, 10.7461], [14.5318, 8.39, 12.3904], [12.4645, 7.1962, 14.0521]]}}}, {"form": 2, "energy, eV": {"r²SCAN": 0.02, "PBEsol": 0.26, "RPBE": 0.18}, "in r²SCAN": {"parts": [{"part": "Si vacancy", "site's depth under the top": 1.5}], "its vibrations' entropy over form 1's, in k": 4.4, "its share of these defects at 300 °C": 0.98}}, {"form": 3, "energy, eV": {"r²SCAN": 0.28, "PBEsol": 0.52, "RPBE": 0.4}, "in r²SCAN": {"parts": [{"part": "Si vacancy", "site's depth under the top": 1.5}], "other atoms far off any site, with that distance": [["Si", 1.08]]}}], "hops, with energies likewise": [{"hop": 1, "from form": 2, "to form": 3, "moves": ["Si goes 1.06 Å, from Si's site to off the sites"], "saddle, eV": {"r²SCAN": 0.31, "PBEsol": 0.53, "RPBE": 0.42}, "r²SCAN Vineyard prefactor from form 1, THz": 170.0}, {"hop": 2, "from form": 1, "to form": 3, "moves": ["Si goes 1.9 Å, from Si's site to off the sites"], "saddle, eV": {"r²SCAN": 0.31, "PBEsol": 0.51, "RPBE": 0.41}, "r²SCAN Vineyard prefactor from form 1, THz": 44.0}], "directions": {"in any direction": {"the hops in one period of r²SCAN's route, each in some orientation and sense": [1, 2, 2, 1], "limiting hop": {"r²SCAN": 1, "PBEsol": 1, "RPBE": 1}, "migration barrier, eV": {"r²SCAN": 0.31, "PBEsol": 0.53, "RPBE": 0.42, "spread": "0.22 eV, or 53% of their mean size"}, "activation energy, with its formation, eV": {"r²SCAN": 2.32, "PBEsol": 2.41, "RPBE": 2.1, "spread": "0.31 eV, or 14% of their mean size"}, "rates": {"r²SCAN unstable mode, i THz": 2.9, "r²SCAN Vineyard prefactor from form 1, in the fixed cell, THz": 170.0, "log10 of the passages over one such saddle each way, per second, over the number of defects in the lowest form": {"100 °C": {"r²SCAN": 10.0, "PBEsol": 7.0, "RPBE": 8.6, "spread": 3.0}, "300 °C": {"r²SCAN": 11.5, "PBEsol": 9.5, "RPBE": 10.6, "spread": 2.0}, "400 °C": {"r²SCAN": 11.9, "PBEsol": 10.2, "RPBE": 11.1, "spread": 1.7}}}, "log10 of the defect's own diffusion coefficient at 300 °C, in cm²/s": {"r²SCAN": -6.0, "PBEsol": -6.2, "RPBE": -5.6}, "log10 of δD, in cm³/s": {"100 °C": {"r²SCAN": -40.5, "PBEsol": -41.6, "RPBE": -37.6, "spread": 4.0}, "300 °C": {"r²SCAN": -29.6, "PBEsol": -30.3, "RPBE": -27.7, "spread": 2.6}, "400 °C": {"r²SCAN": -26.6, "PBEsol": -27.2, "RPBE": -25.0, "spread": 2.2}}, "limiting saddle, in r²SCAN": {"moving atoms": [{"element": "Si", "off the straight line": 0.02, "neighbours": {"Os": "2 at 2.34, 1 at 2.53"}, "Bader charge": 0.74}], "structure": {"elements, in order": "Si27Os18Si26Os27", "positions": [[0.0, 0.0, 6.5], [4.152, 2.3971, 8.195], [2.076, 1.1986, 9.8901], [2.076, 3.5957, 6.5], [6.228, 5.9929, 8.195], [4.152, 4.7943, 9.8901], [4.152, 7.1914, 6.5], [8.3039, 9.5886, 8.195], [6.228, 8.39, 9.8901], [4.152, 0.0, 6.5], [8.304, 2.3971, 8.195], [6.228, 1.1986, 9.8901], [6.228, 3.5957, 6.5], [10.3799, 5.9929, 8.195], [8.304, 4.7943, 9.8901], [8.3039, 7.1914, 6.5], [12.4559, 9.5886, 8.195], [10.3799, 8.39, 9.8901], [8.304, 0.0, 6.5], [12.4559, 2.3971, 8.195], [10.3799, 1.1986, 9.8901], [10.3799, 3.5957, 6.5], [14.5319, 5.9929, 8.195], [12.4559, 4.7943, 9.8901], [12.4559, 7.1914, 6.5], [16.6079, 9.5886, 8.195], [14.5319, 8.39, 9.8901], [2.076, 1.1986, 7.3475], [0.0, 0.0, 9.0426], [4.152, 4.7943, 7.3475], [2.076, 3.5957, 9.0426], [6.228, 8.39, 7.3475], [4.152, 7.1914, 9.0426], [6.228, 1.1986, 7.3475], [4.152, 0.0, 9.0426], [8.304, 4.7943, 7.3475], [6.228, 3.5957, 9.0426], [10.3799, 8.39, 7.3475], [8.3039, 7.1914, 9.0426], [10.3799, 1.1986, 7.3475], [8.304, 0.0, 9.0426], [12.4559, 4.7943, 7.3475], [10.3799, 3.5957, 9.0426], [14.5319, 8.39, 7.3475], [12.4559, 7.1914, 9.0426], [0.0031, 0.0018, 11.6361], [2.6849, 1.5501, 14.8428], [2.1268, 3.5656, 11.6631], [6.2279, 5.9986, 13.4342], [4.1512, 4.7595, 14.8548], [4.1582, 7.1817, 11.6206], [8.2918, 9.5932, 13.4333], [6.2204, 8.3652, 14.9201], [4.1512, 0.0591, 11.6631], [8.3089, 2.3942, 13.4342], [6.1974, 1.2153, 14.8548], [6.1719, 3.5633, 11.6541], [10.3828, 5.9945, 13.392], [8.2231, 4.7476, 14.8918], [8.3003, 7.1898, 11.6194], [12.4923, 9.5797, 13.406], [10.3904, 8.4018, 14.8997], [8.2987, 0.0103, 11.6206], [12.4539, 2.3843, 13.4331], [10.3547, 1.2044, 14.9201], [10.3766, 3.5933, 11.6194], [14.5425, 6.0288, 13.4062], [12.4714, 4.7974, 14.8997], [12.4538, 7.1902, 11.6156], [16.62, 9.5956, 13.4231], [14.537, 8.393, 14.9333], [4.1473, 2.3944, 10.709], [2.0212, 1.1669, 12.4314], [-0.0613, -0.0354, 14.0727], [6.2456, 5.9858, 10.7135], [4.1627, 4.8589, 12.37], [2.0534, 3.6702, 14.0799], [8.3101, 9.5927, 10.7296], [6.2341, 8.3717, 12.3939], [4.1548, 7.2038, 14.0724], [8.3066, 2.416, 10.7135], [6.2893, 1.1755, 12.37], [4.2052, -0.0568, 14.0799], [10.3728, 5.9888, 10.7192], [8.3028, 4.7936, 12.3969], [6.2114, 3.5861, 14.0686], [12.4466, 9.5796, 10.7269], [10.3698, 8.376, 12.3908], [8.3047, 7.1816, 14.0696], [12.4626, 2.4004, 10.7296], [10.3671, 1.213, 12.3939], [8.3161, -0.0037, 14.0725], [14.5195, 5.9893, 10.7269], [12.4388, 4.7925, 12.3908], [10.3718, 3.6013, 14.0696], [16.6142, 9.5922, 10.745], [14.5332, 8.3908, 12.4019], [12.4579, 7.1926, 14.0635]]}}}}, "for reference, copper's vacancy on (111), calculated alike": {"migration barrier, eV": {"r²SCAN": 0.74, "PBEsol": 0.75, "RPBE": 0.63}, "activation energy, with its formation, eV": {"r²SCAN": 1.61, "PBEsol": 1.68, "RPBE": 1.35}}, "doubts": ["Some of these results are doubtful; see the notes after them."], "notes_on_the_results": {"doubts": ["In r²SCAN the Si adatom on (111) forms for under 0.15 eV, so in equilibrium this face wouldn't stay as it was cut.", "Among the single defects, which set the chemical potentials: The search found other magnetic states, lower by up to 0.09 eV in r²SCAN. Their energies are used, but their structures weren't relaxed again. r²SCAN tends to overstate metals' magnetism."]}, "run_times": ["r²SCAN relaxation of the crystal, and its stresses in each functional, in the DFT code (2 atoms): 31 s on 16 vCPUs (AMD EPYC).", "r²SCAN relaxation of the clean face in the DFT code (11 atoms): 27 s on 16 vCPUs (Intel Xeon).", "r²SCAN relaxation, 4 runs (98 to 99 atoms): 9 to 10 s each on one H100.", "r²SCAN single point, with a search for lower electronic states, in the DFT code, 6 runs (98 to 99 atoms): 24 to 34 s each on one H100.", "PBEsol single point, with a search for lower electronic states, in the DFT code, 6 runs (98 to 99 atoms): 14 to 15 s each on one H100.", "RPBE single point, with a search for lower electronic states, in the DFT code, 6 runs (98 to 99 atoms): 14 to 23 s each on one H100.", "r²SCAN vibrations in the DFT code (99 atoms): 27 s on one H100.", "search for forms and paths on a learned potential, 2 runs (98 atoms): 189 to 383 s each on 16 vCPUs (Intel Xeon).", "r²SCAN single points on proposed structures in the DFT code (98 atoms): 188 s on 16 vCPUs (AMD EPYC).", "r²SCAN climbing-image elastic band in the DFT code, 3 runs (98 atoms): 22 to 40 s each on one H100.", "r²SCAN vibrations, for some of the atoms, in the DFT code, 8 runs (98 atoms): 81 to 136 s each on one H100."]}